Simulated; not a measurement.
{"formula": "Mg2IrSn", "space_group": "P6_3/mmc", "property": "Bader charges", "method": {"name": "r²SCAN, with Bader's analysis of the density", "program": "our DFT code", "known_error": "In our tests on over 100 crystals, our DFT code's and VASP's mean charges of an element differed by 0.01 e in the median, and by about 0.3 e at most, in perchlorates, where our DFT code's match a calculation with all the electrons."}, "notes": ["A Bader charge is not an oxidation state: in a salt it's usually smaller, and in an alloy it also counts how the atoms share the space.", "Our own script averages the atoms' charges, and gives any maximum of the density on a bond between two like atoms of a non-metal or metalloid to those atoms.", "Electrons between the atoms, as in an electride, count as an atom's unless the density has a maximum there.", "The values leave out spin–orbit coupling."], "structure": {"cell": {"a": 4.533, "c": 8.618}, "sites": [["Mg", "4f", "1/3", "2/3", 0.576], ["Ir", "2c", "1/3", "2/3", 0.25], ["Sn", "2b", 0, 0, 0.25]], "relaxed_in": "r²SCAN", "starting_structure": "a calculated one from the Open Quantum Materials Database"}, "values": {"mean_charges_e": {"Mg": 1.55, "Ir": -3.02, "Sn": -0.08}, "mean_basin_volumes_Å3": {"Mg": 6.5, "Ir": 38.1, "Sn": 25.5}}, "ground_state": {"method": "r²SCAN", "program": "our DFT code", "energy_above_hull_meV_per_atom": 0, "magnetic_order": "none"}, "run_times": {"this_property": ["Our DFT code, r²SCAN single point with Bader charges (8 atoms, 726 k-points): 12 s on 4 vCPUs (AMD EPYC)."]}}